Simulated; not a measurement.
{"formula": "RbLiY2O4", "space_group": "Cmcm", "property": "refractive index and optical absorption", "method": {"name": "r²SCAN by independent particles, moved to HSE06's gap, without excitons, local fields, phonons or spin–orbit coupling", "program": "dft", "known_error": "In our tests on 54 crystals with direct gaps over 1.2 eV, it missed the refractive index measured below the gap by 3% on average, while Abbe numbers were about a quarter too high, and absorption near the edge was often only half the measured."}, "notes": ["Coordinates of k are in the reciprocal axes of the conventional cell.", "The remaining notes are on the crystal's structure and ground state.", "The gap in r²SCAN is typically 20 to 30% too narrow, by our tests."], "structure": {"cell": {"a": 3.454, "b": 11.624, "c": 11.605}, "sites": [["Rb", "4c", 0, 0.0996, 0.25], ["Li", "4c", 0, 0.8186, 0.25], ["Y", "8f", 0, 0.3653, 0.0586], ["O", "4a", 0, 0, 0], ["O", "4c", 0, 0.3986, 0.25], ["O", "8f", 0, 0.2506, 0.5999]], "relaxed_in": "r²SCAN", "starting_structure": "a calculated one from the Alexandria database"}, "values": {"refractive_index_at_long_wavelengths": 1.83, "electronic_permittivity": 3.36, "refractive_index_at_589_nm": 1.86, "refractive_index_at_589_nm_by_polarisation": {"along a": 1.88, "along b": 1.85, "along c": 1.86}, "birefringence_at_long_wavelengths": 0.028, "birefringence_at_589_nm": 0.031, "abbe_number": 44, "onset_of_direct_absorption_at_1_per_μm_eV": 5.69, "onset_above_band_gap_eV": 0.53, "onset_of_direct_absorption_at_10_per_μm_eV": 6.1, "direct_absorption_at_589_nm_per_μm": 0, "efficiency_of_an_ideal_solar_cell_0.5_μm_thick_by_direct_absorption_percent": 0.0}, "ground_state": {"method": "r²SCAN", "program": "dft", "energy_above_hull_meV_per_atom": 0, "magnetic_order": "none"}, "notes_on_the_results": {"notes": ["Every transition is moved up by 1.01 eV, which makes the least direct gap 5.20 eV, as in HSE06. The band gap in HSE06 is 5.15 eV, and without phonons nothing is absorbed between the two.", "The transition across r²SCAN's least direct gap, at a point near k = (0, 1, 0.16), is forbidden or nearly so: its Kane energy 2|p|²/m is under 0.01 eV. The first transition at that point whose mean Kane energy is 1 eV or more lies 0.78 eV higher.", "Direct absorption that is under 1 per μm, but can still matter in a thick piece, begins at the least direct gap of 5.20 eV.", "Some polarisation reaches 1 per μm at 5.59 eV, and at 5.84 eV all of them do, a spread of 0.25 eV. By axis, it is first reached at 5.67 eV along a, 5.59 eV along b and 5.84 eV along c.", "Up to 12 eV, the mean ε₂, smoothed by 0.1 eV, has peaks of 4.0 at 9.4 eV and 4.9 at 11.2 eV.", "The onsets share the error of HSE06's gap. In our tests on crystals other than halides to which it gave 4 to 6 eV, HSE06 missed 14 measured band gaps by 0.4 eV on average, nearly always too narrow, and 28 edges of absorption by as much, either way."]}, "run_times": {"this_property": ["HSE06 single point with band energies (16 atoms, 24 k-points, bands at 5 k-points): 7 s on 16 vCPUs (AMD EPYC).", "r²SCAN single point with independent-particle optics (16 atoms, 80 k-points, 40-point k-mesh for the optics, 128 bands, k·p interpolation between the k-points): 35 s on 4 vCPUs (AMD EPYC).", "r²SCAN single point with independent-particle optics (16 atoms, 80 k-points, 1 k-point for the optics, 49 empty bands): 29 s on 4 vCPUs (Intel Xeon).", "Together these used 6.1 vCPU-minutes."]}}